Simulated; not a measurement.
{"formula": "KB3H8", "space_group": "P2_1/m", "property": "large polarons", "method": {"name": "r²SCAN, by Fröhlich's model and Feynman's solution of it, from the band masses, the Born charges and the vibrations at Γ", "program": "dft", "known_error": "In our tests on six simple semiconductors and halides, the electrons' coupling lay within 20% of the value that follows from measurements in five (listed by Devreese, arXiv:cond-mat/0004497) and was half of it in CuCl (whose measured phonon we took from memory), and holes, edges of d or f bands and compounds of Pb, Bi or Po weren't tested."}, "notes": ["Masses are in electron masses, at the polar phonons' energy from each band edge, and α is the Fröhlich coupling. The model leaves out short-range forces, which can trap a carrier whatever its α.", "Here k is in the reciprocal vectors of the cell that is given.", "The remaining notes are on the crystal's structure and ground state.", "The gap in r²SCAN is typically 20 to 30% too narrow, by our tests."], "caution": "Some of these results are doubtful; see the notes after them.", "structure": {"cell": {"a": 5.204, "b": 8.036, "c": 5.648, "beta": 93.39}, "sites": [["K", "2e", 0.2301, 0.25, 0.3969], ["B", "2e", 0.6265, 0.25, 0.948], ["B", "4f", 0.2097, 0.6383, 0.2683], ["H", "2e", 0.3948, 0.25, 0.9264], ["H", "2e", 0.7154, 0.25, 0.1496], ["H", "4f", -0.0051, 0.5845, 0.2305], ["H", "4f", 0.329, 0.5741, 0.1034], ["H", "4f", 0.3224, 0.5874, 0.4464]], "relaxed_in": "r²SCAN", "starting_structure": "a measured one from the Crystallography Open Database"}, "values": {"electron_frohlich_coupling": null, "electron_polaron_binding_meV": null, "electron_polaron_mass_m_e": null, "hole_frohlich_coupling": 7.42, "hole_polaron_binding_meV": null, "hole_polaron_mass_m_e": null, "mean_longitudinal_polar_phonon_meV": 25}, "ground_state": {"method": "r²SCAN", "program": "dft", "energy_above_hull_meV_per_atom": 55, "magnetic_order": "none"}, "notes_on_the_results": {"notes": ["ε∞ is 2.50 and ε₀ is 5.29, and 1/ε∞ − 1/ε₀, as a mean over directions, is 0.209. The longitudinal polar modes that screen most lie between 14 and 78 meV. One mean stands for them only roughly.", "Electrons, at a point near k = (0.33, 0.42, −0.44): the conductivity mass is 1.2, and α uses ⟨√m⟩² = 1.4. Summed over the polar modes, α is 6.02, and with a mean phonon of 25 meV the length √(ħ/2mω) is 10.6 Å. The polaron is bound by 168 meV, and its mass is 17. With the band's anisotropy, the coupling is taken to add to the polaron's mass as α = 6.94 would in a round band. By direction and band, the masses run from about 0.71 to 3.1 or more, so one mass stands for them only roughly. The polaron's binding and mass are unsure, since so strongly coupled a carrier may well trap itself and hop, which a large polaron's model doesn't describe. None of these numbers for the electrons counts as a value, since in r²SCAN another valley at a point near k = (0.41, 0, 0.4), or a flat stretch of the band, lies within 0.05 eV of their edge, and the model leaves that out.", "Holes, at the zone-boundary point k = (0.5, 0, −0.5): the conductivity mass is 1.9, and α uses ⟨√m⟩² = 2.1. Summed over the polar modes, α is 7.42, and with a mean phonon of 25 meV the length √(ħ/2mω) is 8.5 Å. The polaron is bound by 219 meV, and its mass is 100. With the band's anisotropy, the coupling is taken to add to the polaron's mass as α = 8.82 would in a round band. By direction and band, the masses run from about 1.3 to 6.9 or more, so one mass stands for them only roughly. The polaron's binding and mass count as no value, since so strongly coupled a carrier may well trap itself and hop, which a large polaron's model doesn't describe. Another valley at a point near k = (0.49, 0.44, 0.01), 0.10 eV further from the gap, is left out."]}, "run_times": {"this_property": ["r²SCAN DFPT Γ-point phonons, permittivity and Born charges with their ground state (24 atoms, 36 k-points, further k-points of its own for the field's response): 23 s on 16 vCPUs (AMD EPYC).", "r²SCAN single point with band energies, 7 runs (24 atoms, 36 k-points): from 5 s (bands at 35 k-points) to 11 s (bands at 393 k-points) on 16 vCPUs, summing to 46 s.", "r²SCAN single point with band energies, 2 runs (24 atoms, 36 k-points): 7 s (bands at 1 k-point) and 7 s (bands at 25 k-points) on 4 vCPUs.", "Together these used 19 vCPU-minutes."]}}